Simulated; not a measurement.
{"formula": "KNa2O(OH)", "space_group": "I4mm", "property": "point defect", "of": {"defect": "N on O's site", "site": ["O", "2a", 0, 0, 0.364]}, "method": {"name": "r²SCAN supercell at one k-point, searched from several starting structures in PBEsol, relaxed in VASP, given its energies by single points in our DFT code, corrected for its size, and set against HSE06's band edges", "program": "VASP 6.6.1 for the supercells' structures, with our DFT code for their energies, our DFT code for the band edges and the permittivity, and pydefect 0.10.1 for the correction", "known_error": "Twenty-four acceptors' levels were 0.26 eV from measured ones on average, and mostly too deep; formation energies were 0.5 eV off for Schottky and Frenkel pairs, nearly all in halides, and a like calculation of neutral oxygen vacancies was 0.8 eV off. All those tests but the oxygen vacancies' had VASP's energies for the supercells, and not our DFT code's. The cells weren't relaxed again in our DFT code, which would usually change the energies only slightly. A capture's relaxation and emission peak are more sensitive to that."}, "notes": ["H₂, N₂ and O₂ are taken as no richer than at 1000 K and 1 bar, and all else is at 0 K.", "The remaining notes are on the crystal's structure and ground state.", "The gap in r²SCAN is typically 20 to 30% too narrow, by our tests."], "caution": "Some of these results are doubtful; see the notes after them.", "structure": {"cell": {"a": 3.901, "c": 10.448}, "sites": [["K", "2a", 0, 0, 0], ["Na", "4b", 0, 0.5, 0.2416], ["O", "2a", 0, 0, 0.364], ["O", "2a", 0, 0, 0.6302], ["H", "2a", 0, 0, 0.4601]], "relaxed_in": "r²SCAN", "starting_structure": "a calculated one, made by putting other elements into a structure from the Materials Project or the Crystallography Open Database and relaxing it with the learned potential PET-OMat"}, "values": {"host_band_gap_eV": 3.84, "stable_charges": null, "transition_levels": [{"charges": "0/-1", "above_valence_band_eV": 1.76, "below_conduction_band_eV": 2.08}], "formation_energy_with_fermi_level_at_valence_band_top_eV": {"+1": null, "0": 2.54, "-1": 4.3}, "formation_energy_with_fermi_level_in_mid_gap_eV": 2.38, "growth_for_these_energies": {"favours_the_defect": "most", "chemical_potentials_from_elements_at_0_K_eV": {"N": -1.03, "O": -3.61}, "in_equilibrium_with": ["the phases into which the crystal would decompose, in its place", "H₂ gas at 1000 K and 1 bar", "elemental K", "N₂ gas at 1000 K and 1 bar", "solid KOH from the Materials Project"]}, "unpaired_electrons": {"0": 1, "-1": 0}, "capture_of_a_carrier": {"charge_before": 0, "captures": "electron", "zero_phonon_line_eV": 2.08, "relaxation_energy_eV": 1.18, "mean_phonon_energy_meV": 76, "huang_rhys_factor": 15.7, "classical_barrier_to_nonradiative_capture_eV": 0.17, "emission_peak_if_radiative_eV": 0.9, "emission_width_at_300_K_eV": 0.74}}, "ground_state": {"method": "r²SCAN", "program": "our DFT code", "energy_above_hull_meV_per_atom": 41, "magnetic_order": "none"}, "notes_on_the_results": {"notes": ["Charges from +1 to −1 were calculated, in a supercell of 54 atoms whose images lie 9.8 Å apart. There, at one mean-value k-point, away from Γ, VASP relaxed ten defect structures with PBEsol, and then, with r²SCAN, the best at each charge that the defect held. A relaxation stops, often at its first step in the second functional, once it is predicted to gain under 4 meV more in the first or 8 meV in the second, and that gain is counted. One that runs out of steps may have up to 50 meV left. The size correction (after Kumagai and Oba) uses a static permittivity of 8.2 to 14.2 by axis. Of two sites it is on the one that is lowest at a charge of −1, by 0.16 eV in PBEsol. Its other charges were started only there, and on another site its levels may differ.", "Aligned by the mean electrostatic potential, HSE06's valence-band top lies 0.73 eV below r²SCAN's, and its conduction-band bottom 0.13 eV above r²SCAN's, whose gap is 2.98 eV with the supercell's settings. Unless it is said below, a deep level stays put while those edges move, so its depth changes by that edge's shift.", "The formation energies and levels are from single points in our DFT code with r²SCAN, at the same k-point, on the structures that VASP relaxed: the perfect cell's and the defect's at charges of +1, 0 and −1. The elements' energies are our DFT code's too, as the chemical potentials are. The structures, the spins, the orbitals that decide which states count and the relaxation that follows a capture are VASP's. So are r²SCAN's own gap and band edges above.", "It isn't known whether the defect can turn positive.", "At a charge of −1, it has 1 H at 1.04 Å, where O had 1 H at 1.00 Å. At a charge of 0, with one unpaired electron and 84% of the atoms' spin on one N, it has 1 H at 1.06 Å, where O had 1 H at 1.00 Å.", "These energies put the crystal 41 meV per atom above its competing phases of other formulas, so it is taken as level with them, which narrows the chemical potentials' range or fixes them.", "At a charge of 0 the defect can capture an electron from the conduction-band bottom, which frees 2.08 eV. The atoms then move, by 2.6 amu^½ Å in mass-weighted distance, and give 1.18 eV to phonons, so the emission peaks at 0.90 eV. Of that relaxation, 0.69 eV is the correction for the cell's size, mostly for the ions' polarisation beyond it. The motion and its forces are only those within the cell. By the forces that set off that motion, the phonons' mean energy is 76 meV, and so the Huang–Rhys factor is 16. That makes the band 0.70 eV wide at half its height in the cold, and 0.74 eV at 300 K. The two states' parabolas cross 0.17 eV up, which is the classical barrier to capture without light. Any error in HSE06's gap passes into these energies. Stiff modes rule the phonons' mean energy, so the Huang–Rhys factor is a lower bound. In our tests in GaN, this method's emission peaks were 0.15 to 0.9 eV too low.", "At a charge of +1, where it isn't stable, the last carriers may be the band's own, which only so small a cell holds near the defect. Only the nearest neighbours are listed, so longer bonds may be left out. HSE06 often makes so wide a gap too narrow, by a few tenths of an eV or, in the widest, by over 2 eV, so levels may lie further from one edge or both than is given, and one just inside the true gap may be missed. The edges' error also passes into the formation energies of charged states, and of those with a shallow or localised carrier.", "With two or more holes, this defect may have a lower structure than the search found, since the atoms around it can then bond or move in more ways than were tried. So the values that this is likeliest to change aren't given, and the others are for the structures that were found."]}, "run_times": {"this_property": ["Our DFT code, r²SCAN single point (6 atoms, 128 k-points): 5 s on 4 vCPUs (Intel Xeon).", "Our DFT code, HSE06 single point with band energies, 2 runs (6 atoms, 147 k-points): 2.6 min (bands at 2 k-points) and 2.7 min (bands at 1 k-point) on 16 vCPUs (Intel Xeon).", "Our DFT code, r²SCAN single point with band energies (6 atoms, 243 k-points, bands at 4 k-points): 5 s on 4 vCPUs (Intel Xeon).", "Our DFT code, r²SCAN DFPT Γ-point phonons, permittivity and Born charges with their ground state (6 atoms, 128 k-points, further k-points of its own for the field's response): 17 s on 4 vCPUs (Intel Xeon).", "pydefect, finite-size charge corrections, 11 runs: 2 to 3 s each on 4 vCPUs (AMD EPYC), summing to 27 s.", "Our DFT code, r²SCAN single point, 4 runs (54 atoms, 1 k-point): from 9 s to 2.5 min (spin-polarised, charged cell) on 4 vCPUs (Intel Xeon), summing to 3.6 min.", "Its runs, timed or not, include those on the perfect crystal, and any on an element, but not those behind its hull of competing phases."]}}